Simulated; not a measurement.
{"material": "amorphous SiO₂/largely crystalline HfO₂ with an oxide layer of 75% Mo and 25% La", "family": "dipole layers between amorphous silica and largely crystalline hafnia", "design": {"dopant": "Mo", "codopant": "La", "share": 25}, "added_cations_1e14_per_cm2": {"La": 1.81, "Mo": 5.44}, "method": "Learned potentials made this structure. NEP89 quenched the two films, and PET-MAD relaxed them, and then, with every mass set to 25 u, melted the middle of the stack at 5000 K, held it at 3200 K for 4.5 ps, cooled it to 1400 K in 9 ps and then to 100 K, and relaxed it. r²SCAN at 500 eV (PAW, Γ point, dipole correction) then relaxed it for up to 12 steps, towards 0.12 eV/Å. Atoms tagged 0 stayed where the potentials put them, and those tagged 2 moved as one body. The undoped stacks' and crystalline oxides' values were calculated beforehand in the DFT code, with the same PAW files. A threshold shift is the vacuum step of a blank, which is the same stack with a layer of HfO₂, less this stack's.", "check_against_measurements": "This method missed its check: for six elements, differences between mean shifts were 0.32 V off, where 0.25 was allowed and predicting no change gives 0.44. That supports a large change's direction, and not its size. The other quantities are unchecked. No measured shift was compared for Mo.", "limits": "There is no silicon channel, gate metal or fixed charge, and the layer was put at the interface by hand. The potentials have no explicit long-range electrostatics. PET-MAD's energies favour large dipoles more than r²SCAN's do, so it probably exaggerates differences between layers. The slab's free faces can set its gap. The melt's height is fixed by an assumed volume for each oxide, which the added thickness mostly repeats.", "note": "This is one small glass. Its step scatters from glass to glass by 0.6 to 1.2 V, depending on the layer, so only the mean of many is a prediction. A state's shares are as the DFT code divides it among the atoms, and another division would give other shares.", "zero_of_the_shifts": "The blank only adds HfO₂ to HfO₂, which should shift nothing, yet its vacuum step lies 0.26 ± 0.05 V from that of the stack with no layer, for an unknown cause. So the zero of these shifts is unsure by about that much, and those from the blank were mostly more negative than the measured ones.", "threshold_shift_of_all_cells_V": {"mean": -0.326, "standard_error": 0.084, "cells": 125, "mean_from_the_stack_with_no_layer": -0.053}, "r2SCAN": {"vacuum_step_hafnia_less_silica_eV": -1.035, "slab_gap_eV": 2.937, "highest_filled_state_shares": {"Si": 0.0, "O": 0.95, "Hf": 0.04, "Mo": 0.01, "La": 0.0}, "lowest_empty_state_shares": {"Si": 0.0, "O": 0.37, "Hf": 0.02, "Mo": 0.58, "La": 0.03}, "threshold_shift_V": -0.743, "largest_force_left_eV_per_angstrom": 0.073, "dopants": {"La": {"effective_coordination_number": 6.06, "oxygen_bond_angstrom": 2.478, "share_of_its_oxygens_on_Si": 0.08, "share_of_its_oxygens_on_Hf": 0.31}, "Mo": {"effective_coordination_number": 3.97, "oxygen_bond_angstrom": 1.794, "share_of_its_oxygens_on_Si": 0.0, "share_of_its_oxygens_on_Hf": 0.44}}, "Si_O_Si_bridges": 48, "oxygens_on_one_Si": 0, "O_O_bonds": 0}, "structure_from_the_learned_potentials": {"cell_angstrom": [10.5, 10.5, 31.0], "elements": "Si O O Si O O O O O O O O O O Si O O O O Si O Si O Si O O O Si O O Si O Si Si O O O O O Si O O Si Si Si Si Si O O O O O O Si Si O O O Si Si Si Si O O O O O O Si Si O O O O O Hf O O Hf Hf O O O Hf Hf O Hf O Hf O O Hf O O O O O O O O O O Hf Hf O Hf O Hf Hf Hf O O Hf O O O O O O O O Hf O O O O O O Hf O O Hf O Hf Hf O Hf O Hf Hf Hf O O O O O O O O Mo O O Mo O O O O O O O O O O Mo La La Mo Mo O O Mo O O", "tags": "01100000110010110111111101010010011001101110101111100110110000110000011012222112121222122211122222122121112111112111221112112121122211112221212211111111111111111111111111111", "positions_angstrom": [[5.218, 5.362, 8.216], [1.203, 6.028, 11.8], [8.089, 3.896, 9.479], [4.324, 3.213, 6.327], [1.137, 1.319, 6.142], [6.629, 0.207, 6.345], [0.399, 10.289, 8.297], [4.559, 6.758, 7.657], [2.54, 4.439, 10.084], [2.684, 0.984, 12.836], [2.836, 3.386, 5.685], [2.194, 7.564, 6.873], [0.838, 8.09, 10.134], [7.838, 1.337, 8.462], [1.564, 3.247, 9.557], [9.5, 6.108, 10.277], [4.456, 1.588, 6.456], [9.097, 9.299, 10.076], [5.918, 6.932, 12.104], [9.234, 1.56, 12.241], [5.42, 5.469, 9.832], [4.463, 9.777, 9.606], [5.195, 1.709, 12.609], [6.418, 2.634, 12.082], [0.028, 6.51, 5.724], [9.383, 10.475, 12.501], [10.154, 7.907, 7.878], [0.105, 6.986, 11.111], [5.563, 3.87, 5.451], [4.366, 4.037, 7.749], [1.675, 2.164, 12.254], [4.326, 9.26, 6.504], [7.028, 4.199, 6.152], [9.405, 4.82, 9.307], [9.738, 7.855, 12.18], [3.38, 8.829, 8.869], [7.637, 2.713, 6.361], [5.484, 8.784, 10.357], [9.35, 9.225, 15.342], [1.472, 2.885, 6.421], [3.81, 5.643, 11.972], [7.336, 9.085, 12.15], [5.858, 8.538, 11.905], [0.607, 7.782, 6.554], [2.412, 4.96, 11.628], [0.201, 0.11, 6.675], [8.885, 9.162, 11.715], [6.064, 4.228, 12.134], [0.145, 2.134, 12.801], [7.856, 2.276, 12.814], [3.872, 0.297, 10.69], [1.792, 2.91, 8.013], [9.182, 0.542, 6.364], [5.34, 5.541, 11.467], [7.927, 2.298, 9.728], [9.522, 5.233, 7.774], [6.536, 2.171, 10.532], [1.689, 2.019, 10.615], [10.381, 8.952, 9.11], [7.81, 1.194, 6.86], [5.103, 0.162, 6.897], [3.623, 8.076, 7.443], [0.094, 3.844, 9.728], [9.145, 1.759, 10.637], [5.194, 0.178, 8.505], [0.514, 9.245, 5.84], [6.644, 5.122, 7.448], [0.252, 3.848, 5.948], [9.777, 5.136, 6.187], [4.148, 0.528, 12.258], [2.222, 3.661, 12.583], [8.309, 4.967, 5.465], [3.272, 2.746, 17.991], [5.439, 8.486, 23.725], [5.441, 5.767, 23.54], [1.943, 7.022, 25.122], [1.942, 5.768, 23.54], [3.678, 7.117, 21.291], [8.972, 5.995, 21.342], [5.437, 1.766, 25.114], [7.236, 9.765, 21.9], [3.688, 0.473, 25.478], [3.646, 10.282, 21.857], [7.188, 9.604, 24.01], [0.19, 4.359, 24.028], [1.937, 3.241, 23.732], [1.799, 1.261, 18.275], [7.186, 2.914, 25.548], [8.936, 1.766, 25.116], [8.939, 3.245, 23.735], [8.48, 1.187, 16.939], [3.659, 3.822, 19.751], [2.194, 2.194, 20.25], [7.188, 8.168, 25.544], [1.933, 0.518, 23.527], [8.943, 5.773, 23.546], [8.936, 0.519, 23.527], [1.941, 8.488, 23.724], [0.185, 7.154, 21.556], [0.187, 2.913, 25.549], [5.438, 0.516, 23.526], [7.235, 7.139, 21.457], [3.689, 4.356, 24.02], [1.801, 0.583, 21.453], [0.17, 4.63, 21.946], [5.477, 6.111, 21.423], [3.691, 8.17, 25.543], [1.916, 6.033, 21.419], [6.897, 3.246, 20.354], [0.208, 3.305, 20.371], [3.66, 7.786, 17.423], [1.859, 7.437, 19.682], [5.44, 7.02, 25.123], [1.288, 10.318, 19.596], [3.592, 4.604, 21.787], [2.264, 2.379, 15.202], [7.186, 0.472, 25.483], [3.693, 5.725, 25.495], [5.533, 4.748, 19.993], [1.884, 5.535, 16.533], [0.106, 1.81, 21.723], [3.69, 9.605, 24.007], [9.041, 7.3, 19.649], [9.265, 4.719, 19.749], [7.19, 5.725, 25.501], [7.07, 3.103, 18.322], [8.94, 8.491, 23.733], [0.22, 9.762, 21.85], [8.854, 0.703, 21.426], [5.44, 3.24, 23.729], [0.197, 5.726, 25.504], [1.936, 1.766, 25.115], [4.822, 1.224, 15.183], [5.508, 0.55, 21.339], [7.286, 8.657, 19.958], [8.98, 9.877, 19.896], [0.191, 9.607, 24.009], [0.185, 0.472, 25.484], [8.942, 7.023, 25.129], [0.1, 8.598, 20.03], [7.189, 4.359, 24.026], [3.178, 0.515, 16.95], [3.687, 2.914, 25.544], [0.194, 8.169, 25.542], [9.179, 3.9, 16.752], [7.145, 1.797, 21.748], [6.142, 10.255, 19.697], [4.759, 9.529, 12.788], [4.28, 4.066, 16.001], [3.632, 5.718, 16.568], [8.816, 2.221, 19.926], [6.31, 8.359, 15.185], [8.741, 2.58, 17.832], [0.17, 8.273, 17.764], [7.302, 4.608, 21.854], [7.248, 8.459, 17.871], [3.735, 5.543, 18.472], [3.862, 6.773, 15.178], [5.889, 6.169, 16.856], [5.018, 2.32, 20.422], [1.702, 4.714, 19.873], [0.264, 2.62, 18.38], [1.673, 8.869, 15.264], [7.068, 7.392, 16.464], [10.245, 5.807, 17.74], [4.046, 9.232, 15.449], [3.694, 2.219, 16.078], [3.697, 7.826, 19.246], [3.688, 9.495, 19.36], [0.53, 0.475, 16.848], [0.271, 9.314, 16.256], [8.644, 6.596, 16.211], [5.477, 7.494, 19.707]]}, "structure_after_r2SCAN": {"cell_angstrom": [10.5, 10.5, 31.0], "elements": "Si O O Si O O O O O O O O O O Si O O O O Si O Si O Si O O O Si O O Si O Si Si O O O O O Si O O Si Si Si Si Si O O O O O O Si Si O O O Si Si Si Si O O O O O O Si Si O O O O O Hf O O Hf Hf O O O Hf Hf O Hf O Hf O O Hf O O O O O O O O O O Hf Hf O Hf O Hf Hf Hf O O Hf O O O O O O O O Hf O O O O O O Hf O O Hf O Hf Hf O Hf O Hf Hf Hf O O O O O O O O Mo O O Mo O O O O O O O O O O Mo La La Mo Mo O O Mo O O", "tags": "01100000110010110111111101010010011001101110101111100110110000110000011012222112121222122211122222122121112111112111221112112121122211112221212211111111111111111111111111111", "positions_angstrom": [[5.218, 5.362, 8.216], [1.205, 6.018, 11.795], [8.083, 3.883, 9.485], [4.324, 3.213, 6.327], [1.137, 1.319, 6.142], [6.629, 0.207, 6.345], [0.399, 10.289, 8.297], [4.559, 6.758, 7.657], [2.532, 4.43, 10.085], [2.677, 0.958, 12.82], [2.836, 3.386, 5.685], [2.194, 7.564, 6.873], [0.839, 8.083, 10.127], [7.838, 1.337, 8.462], [1.561, 3.237, 9.557], [9.505, 6.096, 10.268], [4.456, 1.588, 6.456], [9.1, 9.294, 10.077], [5.932, 6.9, 12.088], [9.234, 1.543, 12.246], [5.417, 5.452, 9.831], [4.476, 9.767, 9.611], [5.213, 1.658, 12.656], [6.41, 2.598, 12.099], [0.028, 6.51, 5.724], [9.379, 10.457, 12.509], [10.154, 7.907, 7.878], [0.107, 6.974, 11.102], [5.563, 3.87, 5.451], [4.366, 4.037, 7.749], [1.679, 2.137, 12.24], [4.326, 9.26, 6.504], [7.028, 4.199, 6.152], [9.402, 4.802, 9.305], [9.742, 7.84, 12.173], [3.38, 8.829, 8.869], [7.637, 2.713, 6.361], [5.5, 8.755, 10.335], [9.141, 8.768, 15.344], [1.472, 2.885, 6.421], [3.808, 5.632, 11.968], [7.335, 9.061, 12.134], [5.859, 8.505, 11.888], [0.607, 7.782, 6.554], [2.411, 4.943, 11.631], [0.201, 0.11, 6.675], [8.886, 9.146, 11.716], [6.046, 4.192, 12.132], [0.15, 2.116, 12.785], [7.858, 2.256, 12.819], [3.909, 0.273, 10.72], [1.792, 2.91, 8.013], [9.182, 0.542, 6.364], [5.338, 5.512, 11.466], [7.917, 2.285, 9.739], [9.522, 5.233, 7.774], [6.53, 2.141, 10.548], [1.697, 2.002, 10.601], [10.381, 8.952, 9.11], [7.81, 1.194, 6.86], [5.103, 0.162, 6.897], [3.623, 8.076, 7.443], [0.087, 3.821, 9.723], [9.135, 1.74, 10.643], [5.194, 0.178, 8.505], [0.514, 9.245, 5.84], [6.644, 5.122, 7.448], [0.252, 3.848, 5.948], [9.777, 5.136, 6.187], [4.158, 0.479, 12.303], [2.222, 3.636, 12.579], [8.309, 4.967, 5.465], [2.962, 2.299, 18.058], [5.134, 8.002, 23.798], [5.136, 5.283, 23.614], [1.638, 6.538, 25.195], [1.637, 5.284, 23.614], [3.369, 6.615, 21.348], [8.675, 5.501, 21.407], [5.132, 1.282, 25.187], [6.929, 9.281, 21.968], [3.382, -0.011, 25.552], [3.343, 9.787, 21.926], [6.883, 9.12, 24.084], [-0.115, 3.875, 24.101], [1.632, 2.757, 23.805], [1.535, 0.774, 18.344], [6.881, 2.429, 25.621], [8.631, 1.282, 25.189], [8.634, 2.76, 23.808], [8.24, 0.731, 16.961], [3.366, 3.341, 19.812], [1.913, 1.695, 20.327], [6.883, 7.684, 25.617], [1.628, 0.034, 23.6], [8.638, 5.288, 23.62], [8.631, 0.035, 23.6], [1.636, 8.004, 23.797], [-0.111, 6.662, 21.629], [-0.118, 2.429, 25.623], [5.132, 0.031, 23.599], [6.942, 6.643, 21.531], [3.384, 3.872, 24.094], [1.502, 0.084, 21.522], [-0.134, 4.133, 22.018], [5.181, 5.611, 21.487], [3.386, 7.686, 25.616], [1.613, 5.537, 21.488], [6.602, 2.749, 20.416], [-0.083, 2.8, 20.455], [3.405, 7.32, 17.449], [1.552, 6.921, 19.735], [5.135, 6.536, 25.196], [0.992, 9.827, 19.658], [3.295, 4.111, 21.855], [1.941, 1.997, 15.316], [6.881, -0.012, 25.556], [3.388, 5.241, 25.568], [5.241, 4.255, 20.05], [1.612, 5.132, 16.573], [-0.185, 1.311, 21.802], [3.385, 9.12, 24.08], [8.761, 6.801, 19.713], [8.976, 4.216, 19.815], [6.885, 5.241, 25.574], [6.787, 2.567, 18.39], [8.635, 8.007, 23.806], [-0.073, 9.266, 21.918], [8.554, 0.215, 21.499], [5.135, 2.756, 23.802], [-0.108, 5.242, 25.577], [1.631, 1.282, 25.188], [4.468, 0.82, 15.138], [5.199, 0.064, 21.408], [6.979, 8.165, 20.04], [8.675, 9.378, 19.979], [-0.114, 9.122, 24.082], [-0.12, -0.013, 25.557], [8.637, 6.539, 25.202], [-0.194, 8.112, 20.1], [6.884, 3.874, 24.099], [2.95, 0.082, 17.008], [3.382, 2.43, 25.617], [-0.111, 7.685, 25.616], [8.902, 3.439, 16.838], [6.842, 1.304, 21.805], [5.793, 9.728, 19.773], [4.754, 9.458, 12.78], [3.992, 3.634, 16.084], [3.353, 5.313, 16.627], [8.533, 1.723, 20.003], [6.033, 7.927, 15.267], [8.476, 2.1, 17.896], [-0.105, 7.797, 17.799], [7.001, 4.116, 21.919], [6.958, 7.977, 17.956], [3.438, 5.118, 18.553], [3.628, 6.32, 15.216], [5.632, 5.694, 16.92], [4.718, 1.823, 20.474], [1.402, 4.214, 19.944], [-0.022, 2.109, 18.463], [1.467, 8.432, 15.319], [6.789, 6.934, 16.533], [9.969, 5.334, 17.822], [3.811, 8.839, 15.497], [3.4, 1.806, 16.132], [3.394, 7.293, 19.296], [3.363, 8.968, 19.414], [0.293, -0.008, 16.911], [0.038, 8.839, 16.294], [8.37, 6.158, 16.28], [5.172, 6.99, 19.796]]}, "run_times": ["melt and quench of 2 cells with the learned potential PET-MAD, 64 runs (173 atoms): 2,351 to 5,609 s each on 4 vCPUs (AMD EPYC, Intel Xeon).", "r²SCAN relaxation, 127 runs (173 atoms): 161 to 933 s each on 16 vCPUs (AMD EPYC, Intel Xeon).", "HSE06 single point, 4 runs (173 atoms): 524 to 1,061 s each on 16 vCPUs (AMD EPYC, Intel Xeon)."]}